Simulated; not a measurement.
{"formula": "Ba2SrB2S6", "space_group": "C2/m", "property": "electronic permittivity and Born charges", "method": {"name": "HSE06 perturbation theory, with the ions held, on the structure from r²SCAN+rVV10", "program": "dft", "known_error": "In our tests of HSE06 on 19 crystals without moments, the electronic permittivity was typically 2% from the measured one, and at worst 35% too low."}, "notes": ["The indices and the reflectance, at normal incidence, hold well below the gap and above the vibrations, and the polarisability is by Clausius and Mossotti's relation. A single permittivity is a mean over directions, and the single index and the reflectance follow from the mean electronic permittivity. The principal indices are listed lowest first, and the birefringence is their spread.", "Tensors have x along a and y in the plane of a and b, and a Born tensor is that of the atom at its site's listed position, with a row for each direction of the field. An element's sites are numbered in the structure's order.", "The structure's stability wasn't tested in HSE06.", "The remaining notes are on the crystal's structure and ground state.", "The gap in r²SCAN+rVV10 is typically 20 to 30% too narrow, by our tests."], "values": {"electronic_permittivity": 4.33, "refractive_index": 2.08, "principal_refractive_indices": [1.909, 2.158, 2.163], "birefringence": 0.254, "reflectance_below_the_gap": 0.123, "electronic_polarisability_Å3_per_formula_unit": 34.3, "electronic_permittivity_tensor": [[4.55, 0, 0.34], [0, 4.66, 0], [0.34, 0, 3.77]], "born_charges_e": [{"site": "Ba", "mean": 2.75, "tensor": [[2.78, 0, 0.06], [0, 2.91, 0], [-0.11, 0, 2.56]]}, {"site": "Sr", "mean": 2.62, "tensor": [[2.97, 0, -0.15], [0, 2.33, 0], [0.26, 0, 2.56]]}, {"site": "B", "mean": 1.72, "tensor": [[2.21, 0, 1.16], [0, 2.63, 0], [1.18, 0, 0.32]]}, {"site": "S1", "mean": -1.94, "tensor": [[-2.71, 0, -0.9], [0, -1.54, 0], [-0.85, 0, -1.58]]}, {"site": "S2", "mean": -1.92, "tensor": [[-1.88, 0.42, -0.12], [0.38, -2.58, 0.21], [-0.17, 0.28, -1.29]]}]}, "structure": {"cell": {"a": 11.586, "b": 6.607, "c": 8.143, "beta": 118.77}, "sites": [["Ba", "4i", 0.2062, 0, 0.703], ["Sr", "2a", 0, 0, 0], ["B", "4i", 0.4599, 0, 0.2601], ["S", "4i", 0.2818, 0, 0.1521], ["S", "8j", 0.0513, 0.2636, 0.3135]], "relaxed_in": "r²SCAN+rVV10", "starting_structure": "a calculated one from the Alexandria database"}, "ground_state": {"method": "r²SCAN+rVV10", "program": "dft", "energy_above_hull_meV_per_atom": 43, "magnetic_order": "none"}, "run_times": {"this_property": ["HSE06 single point (11 atoms, 18 k-points): 13 s on 16 vCPUs (Intel Xeon).", "HSE06 DFPT permittivity and Born charges with their ground state (11 atoms, 18 k-points, further k-points of its own for the field's response): 86 s on 16 vCPUs (Intel Xeon).", "Together these used 26 vCPU-minutes."]}}